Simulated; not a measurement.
{"formula": "AcAgS2", "space_group": "P2_1/c", "property": "Bader charges", "method": {"name": "r²SCAN, with Bader's analysis of the density", "program": "our DFT code", "known_error": "In our tests on over 100 crystals, our DFT code's and VASP's mean charges of an element differed by 0.01 e in the median, and by about 0.3 e at most, in perchlorates, where our DFT code's match a calculation with all the electrons."}, "notes": ["Sites are numbered by element in the order of the structure's list, and are given only where an element's atoms differ by 0.05 e or more.", "A Bader charge is not an oxidation state: in a salt it's usually smaller, and in an alloy it also counts how the atoms share the space.", "Our own script averages the atoms' charges, and gives any maximum of the density on a bond between two like atoms of a non-metal or metalloid to those atoms.", "The values leave out spin–orbit coupling.", "The remaining notes are on the crystal's structure and ground state.", "r²SCAN puts Cu's and Ag's filled d levels too high, so such a compound's gap is typically 0.6 to 1.1 eV too narrow, and can close."], "structure": {"cell": {"a": 7.141, "b": 7.565, "c": 7.406, "beta": 101.35}, "sites": [["Ag", "4e", 0.1635, 0.098, 0.1306], ["Ac", "4e", 0.2991, 0.5559, 0.1963], ["S", "4e", 0.0719, 0.6461, 0.8141], ["S", "4e", 0.422, 0.2345, 0.9921]], "relaxed_in": "r²SCAN", "starting_structure": "a calculated one from the Alexandria database"}, "values": {"mean_charges_e": {"Ag": 0.33, "Ac": 2.09, "S": -1.21}, "charges_of_unlike_sites_e": {"S1": -1.16, "S2": -1.26}, "mean_basin_volumes_Å3": {"Ag": 20.6, "Ac": 24.0, "S": 26.7}}, "ground_state": {"method": "r²SCAN", "program": "our DFT code", "energy_above_hull_meV_per_atom": 0, "magnetic_order": "none"}, "run_times": {"this_property": ["Our DFT code, r²SCAN single point with Bader charges (16 atoms, 96 k-points): 28 s on 16 vCPUs (Intel Xeon)."]}}